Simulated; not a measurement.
{"formula": "ThSi2", "space_group": "P6/mmm", "property": "a structure, formation energy and energy above competing phases from up to four learned potentials", "method": {"name": "a look by learned potentials, starting from the crystal as relaxed in r²SCAN", "program": "UPET 0.3.1; MACE 0.3.16; ASE 3.30", "run_in": "the learned potential PET-MAD", "as_run": ["Learned potentials relaxed the crystal again, with its symmetry kept, so the structure and all values here come from their relaxations and not from DFT's. They give no moments and no gap. This is PET-MAD's structure."], "in_general": "Up to four learned potentials, and not DFT, relax the crystal, its elements and its likeliest competing phases: PET-MAD 1.6 and PET-OMATPES, which learned r²SCAN, and PET-OMat and MACE-MPA-0, which learned PBE. The first that suits it gives the values. None has dispersion or tells magnetic orders apart. For nine in ten dense, nonmagnetic crystals, volume was within 1% of r²SCAN's, and energy above competing phases within 25 meV per atom. ASE relaxes each structure, and our own scripts compare their energies. A gas is taken as a solid, with a fixed correction to r²SCAN's gas in the potentials that learned that functional.", "caveats": ["Real samples usually lack some of their Si. This is the ideal structure, with none missing."]}, "notes": ["potential | learned from | space group | volume (Å³ per atom) | formation energy (eV per atom) | height above the lowest mixture (meV per atom) | height above the formula's lowest other listed structure (meV per atom)", "Fixed settings of the potentials' relaxations of a crystal and its competing phases, unless a run says otherwise: BFGS moves the atoms and the cell together, in steps of up to 0.15 Å, until the forces are under 0.003 eV/Å or ten energies in a row lie within 0.04 meV per atom. It stops after 300 steps, or fewer in a cell of over 20 atoms, and has then settled only if its energy moved by under 2 meV per atom in the last fifth of those steps."], "values": {"volume_in_a_learned_potential_at_its_own_relaxed_structure_in_Å³_per_atom": 20.32, "formation_energy_in_a_learned_potential_at_its_own_relaxed_structures_in_eV_per_atom": -0.638, "energy_above_competing_phases_in_a_learned_potential_at_its_own_relaxed_structures_in_meV_per_atom": -25}, "structure": {"cell": {"a": 4.113, "c": 4.182}, "sites": [["Th", "1a", 0, 0, 0], ["Si", "2d", "1/3", "2/3", 0.5]], "relaxed_in": "r²SCAN", "starting_structure": "a measured one from the Crystallography Open Database"}, "notes_on_the_results": {"notes": ["Learned potentials relaxed the crystal again, with its symmetry kept, so the structure and all values here come from their relaxations and not from DFT's. They give no moments and no gap. This is PET-MAD's structure.", "Relaxed ThSi₂: space group P6/mmm, 3 atoms in the primitive cell, 20.32 Å³ per atom, 7.85 g/cm³", "{\"group\": \"P6/mmm\", \"cell\": {\"a\": 4.182, \"c\": 4.025}, \"sites\": [[\"Th\", \"1a\", 0, 0, 0], [\"Si\", \"2d\", \"1/3\", \"2/3\", 0.5]]}", "Neighbours: Th has 12 Si at 3.14 Å. Si has 3 Si at 2.41 Å and 6 Th at 3.14 Å.", "PET-MAD | r²SCAN | P6/mmm | 20.32 | −0.638 | −25 | 5", "PET-OMATPES | r²SCAN | P6/mmm | 20.39 | −0.621 | −12 | −12", "PET-OMat | PBE | P6/mmm | 20.49 | −0.617 | −35 | −2", "MACE-MPA-0 | PBE | P6/mmm | 20.41 | −0.621 | −23 | 3", "Each potential's energies are on its own scale. It relaxed the elements too, and the listed phases that were likeliest to compete: one compound of another formula and one other structure of this formula. In PET-MAD the energy above these competing phases is −25 meV per atom, which is the height above the mixture. The crystal lies within 5 meV per atom of the lowest other listed structure in that potential, which counts as a tie.", "In each potential, the lowest mixture is 89% Th₃Si₅ (from our own calculations, space group P-62c) and 11% elemental Si (space group Fd-3m), by atoms. In each potential, the formula's lowest other listed structure is ThSi₂ (from the Materials Project, space group I4_1/amd).", "Relaxing the crystal took 7 steps in PET-MAD, 7 steps in PET-OMATPES (from PET-MAD's result), 4 steps in PET-OMat and 5 steps in MACE-MPA-0."]}, "run_times": {"this_calculation": ["The learned potentials MACE-MPA-0, PET-MAD, PET-OMat and PET-OMATPES, relaxation in each, 7 runs: from 12 s (3 atoms) to 22 s (16 atoms) on 4 vCPUs, summing to 2.3 min."]}}